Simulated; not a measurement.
{"formula": "Mg2P2Se6", "space_group": "R-3", "property": "point defect", "of": {"defect": "Br on Se's site"}, "method": {"name": "r²SCAN+rVV10 supercell at one k-point, searched from several starting structures in PBEsol, corrected for its size, and set against HSE06's band edges", "program": "VASP 6.6.1, with our DFT code for the band edges and the permittivity, and pydefect 0.10.1 for the correction", "known_error": "Twenty donors' levels were 0.15 eV from measured ones on average, but the seven deeper than 0.1 eV were 0.4 off and the worst 1.4; formation energies were 0.5 eV off for Schottky and Frenkel pairs, nearly all in halides, and a like calculation of neutral oxygen vacancies was 0.8 eV off."}, "notes": ["Charges from +1 to −1 were calculated, in a supercell of 50 atoms whose images lie 10.0 Å apart. There, at one mean-value k-point, away from Γ, VASP relaxed eight defect structures with PBEsol, and then, with r²SCAN+rVV10, the best at each charge that the defect held. A relaxation stops, often at its first step in the second functional, once it is predicted to gain under 4 meV more in the first or 8 meV in the second, and that gain is counted. One that runs out of steps may have up to 50 meV left. The size correction (after Kumagai and Oba) uses a static permittivity of 5.0 to 10.5 by axis.", "The remaining notes are on the crystal's structure and ground state.", "The gap in r²SCAN+rVV10 is typically 20 to 30% too narrow, by our tests."], "caution": "Some of these results are doubtful; see the notes after them.", "structure": {"cell": {"a": 6.394, "c": 20.234}, "sites": [["Mg", "6c", 0, 0, 0.1678], ["P", "6c", 0, 0, 0.4451], ["Se", "18f", 0.0016, 0.3384, 0.2514]], "relaxed_in": "r²SCAN+rVV10", "starting_structure": "a measured one from the Crystallography Open Database"}, "values": {"host_band_gap_eV": 3.01, "stable_charges": [1, 0, -1], "transition_levels": [{"charges": "+1/0", "above_valence_band_eV": 1.25, "below_conduction_band_eV": 1.75}, {"charges": "0/-1", "above_valence_band_eV": 1.58, "below_conduction_band_eV": 1.42}], "formation_energy_with_fermi_level_at_valence_band_top_eV": {"+1": 0.09, "0": 1.35, "-1": 2.93}, "formation_energy_with_fermi_level_in_mid_gap_eV": 1.35, "growth_for_these_energies": {"favours_the_defect": "most", "chemical_potentials_from_elements_at_0_K_eV": {"Br": -1.08, "Se": -0.23}, "in_equilibrium_with": ["Br₂ gas at 1000 K and 1 bar", "elemental P", "solid MgBr₂ from the Materials Project"]}, "unpaired_electrons": {"+1": 0, "0": 1, "-1": 0}, "capture_of_a_carrier": {"charge_before": -1, "captures": "hole", "zero_phonon_line_eV": 1.59, "relaxation_energy_eV": 0.5, "mean_phonon_energy_meV": 22, "huang_rhys_factor": 22.9, "classical_barrier_to_nonradiative_capture_eV": 0.59, "emission_peak_if_radiative_eV": 1.09, "emission_width_at_300_K_eV": 0.39}}, "ground_state": {"method": "r²SCAN+rVV10", "program": "our DFT code", "energy_above_hull_meV_per_atom": 0, "magnetic_order": "none"}, "notes_on_the_results": {"notes": ["Aligned by the mean electrostatic potential, HSE06's valence-band top lies 0.33 eV below r²SCAN+rVV10's, and its conduction-band bottom 0.24 eV above r²SCAN+rVV10's, whose gap is 2.44 eV with the supercell's settings. Unless it is said below, a deep level stays put while those edges move, so its depth changes by that edge's shift.", "At a charge of +1, it has 1 P at 2.35 Å, where Se had 1 P at 2.19 Å. At a charge of 0, with one unpaired electron and 62% of the atoms' spin on one P and one Br, it has 2 Mg at 2.64 Å and 1 P at 2.78 Å, where Se had 1 P at 2.19 Å and 2 Mg at 2.74 Å, and lies 0.4 Å off the site. At a charge of −1, it has 2 Mg at 2.55 Å and 1 P at 3.00 Å, where Se had 1 P at 2.19 Å and 2 Mg at 2.74 Å, and lies 0.7 Å off the site.", "At a charge of −1 the defect can capture a hole from the valence-band top, which frees 1.59 eV. The atoms then move, by 4.6 amu^½ Å in mass-weighted distance, and give 0.50 eV to phonons, so the emission peaks at 1.09 eV. Of that relaxation, 0.07 eV is the correction for the cell's size, mostly for the ions' polarisation beyond it. The motion and its forces are only those within the cell. By the forces that set off that motion, the phonons' mean energy is 22 meV, and so the Huang–Rhys factor is 23. That makes the band 0.25 eV wide at half its height in the cold, and 0.39 eV at 300 K. The two states' parabolas cross 0.59 eV up, which is the classical barrier to capture without light. Any error in HSE06's gap passes into these energies. Stiff modes rule the phonons' mean energy, so the Huang–Rhys factor is a lower bound. In our tests in GaN, this method's emission peaks were 0.15 to 0.9 eV too low.", "Br₂ is taken as no richer than at 1000 K and 1 bar, and all else is at 0 K. With the Fermi level less than 0.07 eV below the conduction-band bottom its energy is below zero, so it would form until it had pushed the Fermi level back.", "Only the nearest neighbours are listed, so longer bonds may be left out. HSE06 often makes so wide a gap too narrow, by a few tenths of an eV or, in the widest, by over 2 eV, so levels may lie further from one edge or both than is given, and one just inside the true gap may be missed. The edges' error also passes into the formation energies of charged states, and of those with a shallow or localised carrier."]}, "run_times": {"this_property": ["Our DFT code, r²SCAN single point, 2 runs (10 atoms): 6 s (50 k-points) and 24 s (196 k-points) on 4 vCPUs (Intel Xeon).", "Our DFT code, r²SCAN single point with band energies, 4 runs (10 atoms): from 7 s (50 k-points, bands at 45 k-points) to 22 s (50 k-points, bands at 65 k-points) on 4 vCPUs, summing to 48 s.", "Our DFT code, HSE06 single point with band energies (10 atoms, 50 k-points, bands at 4 k-points): 74 s on 16 vCPUs (AMD EPYC).", "Our DFT code, r²SCAN DFPT Γ-point phonons, permittivity and Born charges with their ground state (10 atoms, 81 k-points, further k-points of its own for the field's response): 52 s on 16 vCPUs (AMD EPYC).", "pydefect, finite-size charge corrections, 8 runs: 2 s each on 4 vCPUs, summing to 16 s.", "Its runs, timed or not, include those on the perfect crystal, and any on an element, but not those behind its hull of competing phases."]}}